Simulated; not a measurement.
{"formula": "Y4MgIn2", "space_group": "R-3m", "property": "a calculation that gave no result", "of": {"calculation": "magnetocrystalline anisotropy", "settings": {"functional": "r2SCAN", "self-consistent": false}}, "method": {"name": "magnetocrystalline anisotropy, for the crystal as relaxed in r²SCAN", "program": "dft"}, "caution": "The crystal's structure or ground state is in some doubt; see the notes after the results.", "structure": {"cell": {"a": 5.258, "c": 25.355}, "sites": [["Y", "6c", 0, 0, 0.1304], ["Y", "6c", 0, 0, 0.3835], ["Mg", "3a", 0, 0, 0], ["In", "6c", 0, 0, 0.2546]], "relaxed_in": "r²SCAN", "starting_structure": "a calculated one from the Alexandria database"}, "ground_state": {"method": "r²SCAN", "program": "dft", "energy_above_hull_meV_per_atom": 93, "magnetic_order": "antiferromagnetic", "kind_of_order_is_decided_in_this_method": false}, "notes_on_the_results": {"notes": ["The anisotropy is not settled, since the spins' response to spin–orbit coupling could not be solved.", "The remaining notes are on the crystal's structure and ground state.", "The magnetic order is undecided, since the lowest states are too close to rank with confidence. DFT often gives a metal weak moments that the real one lacks, so this one's may not be real."]}, "run_times": {"this_calculation": ["r²SCAN single point with force-theorem magnetic anisotropy, stopped by an error (14 atoms, 98 k-points, spin-polarised): 71 s on 16 vCPUs (Intel Xeon)."]}}